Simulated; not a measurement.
{"formula": "Cs2SCl6", "space_group": "Fm-3m", "property": "spin–orbit splittings at the band edges", "method": {"name": "r²SCAN with spin–orbit coupling", "program": "dft", "known_error": "In our tests on 11 semiconductors with no atom heavier than tellurium, r²SCAN's split-off energies were typically 5% under the measured ones (in Carrier and Wei, arXiv:cond-mat/0403409), while its gaps are usually too narrow, and its spin splittings have had only one test against measurement (Sakano et al., arXiv:1205.3005)."}, "notes": ["The bands, and so the gap, were made self-consistent with spin–orbit coupling, with no atom moved.", "The crystal has an inversion, which with time reversal keeps every level twofold, so no band's spins are split.", "The remaining notes are on the crystal's structure and ground state.", "The gap of a halide in r²SCAN+rVV10 is typically 25 to 35% too narrow, by our tests."], "values": {"r²SCAN_gap_without_the_coupling_eV": 2.38, "r²SCAN_gap_with_the_coupling_eV": 2.38, "valence_top_at": "W", "conduction_bottom_at": "L", "valence_spin_splitting_meV": 0, "valence_spin_splitting_coefficient_α_eV_Å": 0, "conduction_spin_splitting_meV": 0, "conduction_spin_splitting_coefficient_α_eV_Å": 0}, "structure": {"cell": {"a": 10.121}, "sites": [["Cs", "8c", 0.25, 0.25, 0.25], ["S", "4a", 0, 0, 0], ["Cl", "24e", 0.231, 0, 0]], "relaxed_in": "r²SCAN+rVV10", "starting_structure": "a calculated one, made by putting other elements into a structure from the Materials Project or the Crystallography Open Database and relaxing it with the learned potential PET-OMat"}, "ground_state": {"method": "r²SCAN+rVV10", "program": "dft", "energy_above_hull_meV_per_atom": 0, "magnetic_order": "none"}, "notes_on_the_results": {"notes": ["Without the coupling, neither edge is a threefold level that lies clear of the other bands, so no split-off energy is given."]}, "run_times": {"this_property": ["r²SCAN single point, 2 runs (9 atoms): 5 s (4×4×4 k-mesh) and 7 s (6×6×6 k-mesh) on 4 vCPUs (AMD EPYC).", "r²SCAN single point with band energies, 2 runs (9 atoms, 4×4×4 k-mesh): 7 s (bands at 21 k-points) and 7 s (bands at 13 k-points) on 4 vCPUs (AMD EPYC).", "r²SCAN+SOC single point with band energies (9 atoms, 4×4×4 k-mesh, with a search for the band edges over many further k-points): 6 s on 16 vCPUs (AMD EPYC).", "Together these used 3.3 vCPU-minutes."]}}